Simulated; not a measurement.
{"formula": "C12H8CuN5S2", "space_group": "P-1", "property": "band gap under pressure", "method": {"name": "r²SCAN+rVV10, from cells of slightly less and more volume with the shape and atoms relaxed, at 0 K", "program": "dft", "known_error": "In our tests of r²SCAN on nine mostly stiff crystals without moments, the gap's dE/d ln V was on average 1.0 eV from the measured one and its dE/dP 7 meV per GPa, though a soft crystal's error per GPa can be many times that."}, "notes": ["Its molecules, chains or layers are only weakly bound to one another, so the modulus, and any slope per GPa, is rough.", "The remaining notes are on the crystal's structure and ground state.", "r²SCAN+rVV10 puts Cu's and Ag's filled d levels too high, so such a compound's gap is typically 0.6 to 1.1 eV too narrow, and can close."], "caution": "Some of these results are doubtful; see the notes after them.", "values": {"gap_slope_with_pressure_meV_per_GPa": -45.5, "gap_slope_with_log_volume_eV": 0.54, "least_direct_gap_slope_with_log_volume_eV": 0.54, "hydrostatic_bulk_modulus_GPa": 11.9}, "structure": {"cell": {"a": 7.616, "b": 9.523, "c": 9.529, "alpha": 84.75, "beta": 85.14, "gamma": 68.6}, "sites": [["Cu", "2i", 0.047, 0.1754, 0.344], ["C", "2i", 0.1232, 0.8163, 0.0423], ["C", "2i", 0.1856, 0.5087, 0.6108], ["C", "2i", 0.179, 0.7094, 0.9411], ["C", "2i", 0.1955, 0.6735, 0.421], ["C", "2i", 0.2213, -0.01, 0.6883], ["C", "2i", 0.2605, 0.8626, 0.0878], ["C", "2i", 0.3081, 0.3854, 0.5406], ["C", "2i", 0.3222, 0.5581, 0.3453], ["C", "2i", 0.3778, 0.4112, 0.4059], ["C", "2i", 0.4464, 0.7968, 0.0355], ["C", "2i", 0.4739, 0.0257, 0.3254], ["C", "2i", 0.4864, 0.6865, 0.9395], ["N", "2i", 0.0924, 0.9556, 0.6717], ["N", "2i", 0.1261, 0.65, 0.5524], ["N", "2i", 0.3118, 0.0749, 0.3558], ["N", "2i", 0.3547, 0.6449, 0.8902], ["N", "2i", 0.3504, 0.0407, 0.7143], ["H", "2i", -0.0225, 0.8625, 0.0826], ["H", "2i", 0.1463, 0.7901, 0.3787], ["H", "2i", 0.2224, 0.9472, 0.1651], ["H", "2i", 0.3491, 0.2729, 0.5924], ["H", "2i", 0.3788, 0.5823, 0.2418], ["H", "2i", 0.3694, 0.3707, 0.101], ["H", "2i", 0.4786, 0.3188, 0.3499], ["H", "2i", 0.4417, 0.1717, 0.9301], ["S", "2i", 0.0089, 0.3271, 0.1312], ["S", "2i", 0.1121, 0.4675, 0.7869]], "relaxed_in": "r²SCAN+rVV10", "starting_structure": "a measured one from the Crystallography Open Database"}, "ground_state": {"method": "r²SCAN+rVV10", "program": "dft", "energy_above_hull_meV_per_atom": 280, "band_gap_eV": 2.08, "magnetic_order": "none"}, "notes_on_the_results": {"notes": ["With 2% less and more volume (steps of 0.02 in ln V), and the shape and atoms relaxed, the pressure changes by +0.26 and −0.22 GPa, which is a bulk modulus of 11.9 GPa. Each 1% of volume changes a by 0.13%, b by 0.32% and c by 0.57%, and the angles too.", "The r²SCAN+rVV10 gap changes by −12 meV when squeezed and by +10 meV when stretched, so dE/d ln V is 0.54 eV and dE/dP is −45.5 meV per GPa.", "The gap stays direct, so the least direct gap has nearly the same slope.", "A slope of under 1 eV in the volume is within the method's error, so even its sign is unsure.", "The remaining notes are on the crystal's structure and ground state.", "Its volume ends 8% smaller and its cell's c ends 7% shorter than in the measured structure from which it began. The calculation leaves out thermal and zero-point expansion."]}, "run_times": {"this_property": ["r²SCAN+rVV10 relaxation in a fixed cell, 11 runs (56 atoms, 72 k-points): from 83 s (1 step) to 4.8 min (9 steps) on 16 vCPUs (Intel Xeon), summing to 33 min.", "r²SCAN+rVV10 single point with band energies, 3 runs (56 atoms, bands at 65 k-points): from 51 s (18 k-points) to 92 s (3×3×3 k-mesh) on 16 vCPUs (Intel Xeon), summing to 3.4 min.", "Together these used 9.8 vCPU-hours."]}}